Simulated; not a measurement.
{"material": "amorphous Hf₈₄Zr₁₆ oxide", "family": "amorphous high-κ oxides", "design": {"base": "Hf", "second": "Zr", "second_percent": 16, "third": null, "third_percent": 0, "fourth": null, "fourth_percent": 0, "nitrogen": 0}, "nominal_atomic_percent": {"Hf": 28.0, "O": 66.67, "Zr": 5.33}, "method": "One cell of this glass, which learned potentials quenched from the melt and DFT then relaxed. One cell's values scatter about the glass's. Springs kept the hot anions from pairing. So fast a quench leaves more disorder than a real glass has, and the composition may really crystallise or unmix. VASP then calculated the cells in r²SCAN+rVV10 at one k-point, without spin. A cell counts as relaxed if no force is over 0.15 eV/Å. A learned potential proposes how the ions follow a strain or a field, and directions in which it slides are pinned. That can leave one cell's modulus a fifth too high. The moduli are Voigt's averages, an upper bound. Neighbours are counted within 1.32 times the cation's usual distance to its three nearest anions, and their means are over the cations. The mean bond length averages each kind of bond's median. The formation energy is from the elements' crystals and molecules, whose runs had their own cutoff and k-meshes, with no correction. The electrons' responses are plain r²SCAN's. The spectrum is of independent electrons on a finer mesh, with the empty bands raised by HSE06's shift. Tauc's line is fitted where α is 30,000 to 200,000 per cm, and no gap is given where it ends well below the cells' lowest transitions. The index is at 633 nm, from ε∞ in a finite field, with that spectrum's dispersion.", "check_against_measurements": {"summary": "Against measurements on dense films and bulk glasses of oxides and oxynitrides, this method's mean error, and its root-mean-square error in a change, were: density 1% low and 5% (45 cases); Young's modulus 18% low and 21% (29 cases); index 1% high and 3% (34 cases); dielectric constant κ 3% low and 37% (76 cases); Tauc gap 13% low and 23% (31 cases, and 1 with no value). Over amorphous materials of all sorts, they were 1% high and 2% for 50 bond lengths, and 1% high and 13% for 53 coordination numbers. No formation energy or thermal conductivity was compared.", "properties": {"density": {"bar": "met", "least_change_taken_as_resolved": "12%"}, "Young's modulus": {"bar": "missed, with an error in a change of 21% (23% among films), against a bar of 11% and 64% for predicting no change", "least_change_taken_as_resolved": "26%"}, "refractive index": {"bar": "missed, with an error in a change of 4.1% among films, against a bar of 3.5% and 19% for predicting no change", "least_change_taken_as_resolved": "7%"}, "dielectric constant κ": {"bar": "missed, with an error in a change of 37% (45% among films), against a bar of 15% and 90% for predicting no change", "least_change_taken_as_resolved": "57%"}, "Tauc gap": {"bar": "missed, with an error in a change of 23%, against a bar of 9% and 39% for predicting no change", "least_change_taken_as_resolved": "26%"}, "mean bond length": {"bar": "missed, with an error in a change of 2.7% among films, against a bar of 2% and 22% for predicting no change", "least_change_taken_as_resolved": "4%"}, "mean coordination number": {"bar": "missed, with an error in a change of 13% (15% among films), against a bar of 10% and 69% for predicting no change", "least_change_taken_as_resolved": "17%"}}}, "atoms_in_the_cell": {"Hf": 28, "O": 66, "Zr": 5}, "density_g_per_cm3": 8.708, "youngs_modulus_gpa": 145.708, "mean_coordination": 6.606, "mean_bond_length_angstrom": 2.116, "formation_energy_ev_per_atom": -3.703, "static_dielectric_constant": 18.047, "refractive_index": 2.095, "tauc_gap_ev": 5.239, "bulk_modulus_gpa": 114.544, "shear_modulus_gpa": 56.564, "electronic_dielectric_constant": 4.255, "hse06_gap_between_levels_at_gamma_ev": 5.067, "failures": [], "structure_from_the_learned_potential": {"cubic_cell_side_angstrom": 10.885, "positions_angstrom": {"Hf": [[9.91, 5.217, 2.681], [2.002, 9.723, 8.146], [7.043, 10.069, 5.891], [8.694, 5.415, 5.819], [4.343, 3.862, 3.9], [6.875, 4.062, 2.018], [5.254, 4.341, 9.455], [1.445, 0.851, 5.736], [9.793, 10.724, 8.645], [4.888, 9.212, 2.587], [2.473, 10.194, 0.421], [10.109, 8.866, 5.978], [4.779, 1.699, 1.17], [8.191, 9.817, 0.448], [5.559, 7.001, 7.583], [10.808, 7.851, 0.309], [1.311, 5.073, 4.596], [6.645, 7.198, 4.329], [10.141, 3.209, 7.47], [2.365, 7.067, 2.271], [1.548, 2.282, 2.01], [0.022, 10.248, 2.782], [6.509, 2.305, 6.623], [0.296, 6.324, 7.782], [8.515, 5.736, 10.09], [3.141, 8.155, 5.619], [7.595, 1.975, 10.131], [6.008, 7.323, 0.377]], "O": [[5.789, 2.493, 2.786], [0.67, 3.884, 2.844], [0.319, 10.667, 7.075], [5.693, 0.904, 10.378], [3.962, 10.81, 1.863], [9.563, 0.696, 3.377], [8.346, 6.107, 3.822], [6.483, 2.96, 8.524], [2.959, 1.454, 0.308], [7.848, 7.801, 10.583], [8.646, 3.502, 2.711], [7.737, 10.642, 9.394], [6.976, 6.263, 6.227], [4.884, 7.219, 5.556], [3.066, 5.502, 3.333], [5.847, 7.41, 2.488], [3.493, 3.313, 9.189], [10.093, 4.44, 4.674], [0.75, 2.86, 0.301], [5.145, 3.053, 5.568], [1.43, 1.099, 3.764], [6.689, 5.862, 9.017], [3.582, 10.368, 9.392], [10.014, 6.869, 6.113], [8.454, 3.777, 10.473], [10.258, 6.769, 9.496], [4.459, 5.226, 7.737], [1.708, 8.675, 9.984], [8.214, 0.918, 0.792], [5.894, 0.462, 7.258], [7.091, 5.654, 0.838], [0.429, 9.512, 4.592], [9.349, 5.058, 7.864], [2.068, 5.838, 8.6], [9.95, 9.46, 10.163], [6.271, 8.894, 7.356], [0.968, 0.365, 1.328], [5.929, 5.037, 3.516], [2.719, 10.119, 6.212], [0.537, 8.338, 7.56], [1.842, 6.73, 5.676], [0.563, 6.507, 3.179], [5.92, 3.26, 0.305], [1.03, 0.259, 9.408], [5.157, 8.077, 9.498], [9.578, 9.061, 1.765], [6.259, 9.417, 0.97], [8.242, 3.398, 6.163], [5.87, 9.409, 4.328], [3.742, 8.247, 0.955], [0.756, 4.616, 6.579], [3.42, 2.926, 2.316], [1.271, 8.831, 1.684], [0.762, 3.548, 8.668], [8.804, 10.008, 7.025], [3.378, 8.042, 7.743], [1.677, 6.54, 0.459], [2.793, 3.882, 5.286], [3.254, 8.455, 3.593], [10.552, 2.023, 5.837], [2.243, 1.988, 7.16], [8.182, 8.571, 5.017], [7.563, 1.1, 5.262], [9.734, 6.18, 0.956], [9.257, 1.793, 8.666], [4.492, 5.83, 10.698]], "Zr": [[5.605, 10.206, 8.999], [1.764, 2.156, 9.697], [2.65, 4.063, 7.399], [9.099, 2.253, 4.388], [3.088, 7.079, 9.841]]}}, "structure_relaxed_by_dft": {"cubic_cell_side_angstrom": 10.747, "positions_angstrom": {"Hf": [[9.723, 5.106, 2.485], [2.107, 9.794, 7.954], [7.228, 9.946, 5.668], [8.572, 5.627, 5.626], [4.075, 3.703, 3.92], [6.751, 4.181, 2.264], [5.273, 4.351, 9.405], [1.407, 1.24, 5.729], [9.743, 10.577, 8.485], [4.886, 9.084, 2.489], [2.472, 10.067, 0.42], [10.073, 8.766, 5.693], [4.667, 1.773, 1.157], [8.158, 9.716, 0.474], [5.463, 7.037, 7.405], [10.74, 7.777, 0.242], [1.134, 4.951, 4.565], [6.331, 7.009, 4.284], [9.718, 3.409, 7.742], [2.342, 6.923, 2.243], [1.319, 2.212, 1.961], [0.008, 9.916, 2.928], [6.346, 2.411, 6.476], [0.459, 6.323, 7.522], [8.565, 5.795, 9.759], [2.812, 8.146, 5.52], [7.529, 1.926, 10.019], [6.092, 7.167, 0.305]], "O": [[5.575, 2.561, 2.88], [0.549, 3.875, 2.731], [0.362, 10.618, 6.88], [5.638, 0.95, 10.267], [3.987, 10.742, 1.885], [9.243, 10.154, 4.386], [8.006, 5.788, 3.535], [6.363, 2.91, 8.398], [2.842, 1.444, 0.304], [7.93, 7.73, 10.413], [8.494, 3.299, 2.692], [7.632, 10.512, 9.321], [6.673, 5.958, 6.117], [4.706, 7.349, 5.484], [2.904, 5.308, 3.382], [5.697, 7.188, 2.347], [3.458, 3.404, 9.167], [9.861, 4.37, 4.585], [0.499, 2.67, 0.304], [4.666, 3.213, 5.849], [0.353, 1.268, 3.776], [6.62, 5.911, 8.989], [3.605, 10.337, 9.27], [10.275, 6.727, 5.669], [8.587, 3.772, 9.668], [10.267, 6.923, 9.196], [4.43, 5.279, 7.758], [1.718, 8.626, 9.788], [8.243, 0.954, 0.848], [5.982, 0.5, 7.03], [7.243, 5.483, 0.808], [0.928, 8.983, 4.442], [9.176, 5.402, 7.636], [2.116, 5.803, 8.493], [9.905, 9.454, 10.106], [6.307, 8.85, 7.179], [0.985, 0.244, 1.523], [5.592, 5.012, 3.698], [2.732, 10.286, 6.027], [0.915, 8.274, 7.09], [2.168, 6.264, 5.784], [0.5, 6.396, 3.102], [6.019, 3.263, 0.404], [1.019, 0.299, 9.272], [5.161, 8.031, 9.367], [9.455, 8.86, 1.799], [6.25, 9.246, 0.936], [8.093, 3.506, 6.085], [6.064, 9.242, 4.125], [3.663, 8.264, 0.883], [0.709, 4.493, 6.567], [3.21, 2.826, 2.293], [1.258, 8.652, 1.694], [0.627, 3.679, 8.731], [8.785, 9.629, 7.018], [3.434, 8.117, 7.589], [1.739, 6.446, 0.405], [2.247, 3.192, 4.972], [3.312, 8.255, 3.52], [10.34, 2.15, 6.143], [2.213, 2.02, 7.366], [8.065, 7.902, 5.175], [7.479, 1.247, 5.094], [9.789, 6.014, 0.736], [9.024, 1.653, 8.508], [4.493, 5.791, 10.678]], "Zr": [[5.612, 10.123, 8.781], [1.715, 2.218, 9.533], [2.72, 4.107, 7.301], [9.166, 2.272, 4.505], [3.136, 7.071, 9.7]]}}, "run_times": ["melt and quench on the learned potential PET-MAD-S 1.6 (with VASP's single points, to correct its pressure), 6 runs (99 to 102 atoms): 6,706 to 7,341 s each on 4 vCPUs (AMD EPYC).", "r²SCAN+rVV10 relaxation in VASP, 6 runs (99 to 102 atoms): 318 to 1,533 s each on 16 vCPUs (AMD EPYC).", "r²SCAN response to a field in VASP, 4 runs (99 to 102 atoms): 930 to 1,986 s each on 16 vCPUs (AMD EPYC, Intel Xeon).", "r²SCAN+rVV10 force constants in VASP, 4 runs (99 to 102 atoms): 448 to 720 s each on 16 vCPUs (AMD EPYC).", "r²SCAN+rVV10 elastic constants in VASP, 6 runs (99 to 102 atoms): 886 to 2,136 s each on 16 vCPUs (AMD EPYC, Intel Xeon).", "HSE06 levels in VASP, 4 runs (99 to 102 atoms): 185 to 259 s each on 16 vCPUs (AMD EPYC).", "r²SCAN optical spectrum in VASP, 4 runs (99 to 102 atoms): 508 to 580 s each on 16 vCPUs (AMD EPYC, Intel Xeon)."]}